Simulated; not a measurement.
{"formula": "Ag5Ge2O6", "space_group": "P-31m", "property": "electric field gradients and quadrupole couplings", "method": {"name": "r²SCAN", "program": "dft", "known_error": "In our tests on 74 crystals, 83 quadrupole couplings of various elements lay typically 10% from the measured ones, and within 25% four times in five, though small ones can be far off."}, "notes": ["The gradients are for atoms at rest. Vzz is the tensor's principal value of largest size. A coupling is the size of eQVzz/h, for the isotope's tabulated quadrupole moment Q (Stone, IAEA, INDC(NDS)-0833, 2021). A site's number counts its element's sites in the structure's order."], "caution": "Some of these results are doubtful; see the notes after them.", "structure": {"cell": {"a": 5.332, "c": 6.577}, "sites": [["Ag", "2e", 0, 0, 0.2078], ["Ag", "3f", 0.5, 0, 0], ["Ge", "2d", "1/3", "2/3", 0.5], ["O", "6k", 0.403, 0, 0.3387]], "relaxed_in": "r²SCAN", "starting_structure": "a guess, made by putting other elements into another crystal's structure, and relaxing or resizing it with learned potentials"}, "values": {"sites": {"Ag1": {"Vzz_1e21_V_per_m2": 4.66, "asymmetry": 0.0}, "Ag2": {"Vzz_1e21_V_per_m2": -9.41, "asymmetry": 0.87}, "Ge": {"Vzz_1e21_V_per_m2": 1.13, "asymmetry": 0.0, "isotope": "73Ge", "quadrupole_coupling_size_MHz": 5.37, "highest_NQR_line_MHz": 0.895}, "O": {"Vzz_1e21_V_per_m2": -7.78, "asymmetry": 0.23, "Vzz_axis": "at 84° to its shortest bond (to Ge)", "isotope": "17O", "quadrupole_coupling_size_MHz": 4.82, "highest_NQR_line_MHz": 1.43}}}, "ground_state": {"method": "r²SCAN", "program": "dft", "energy_above_hull_meV_per_atom": 72, "magnetic_order": "none"}, "notes_on_the_results": {"notes": ["By Löwdin's projections, O's p orbital along the axis of Vzz holds 1.82 electrons, and the two across it 1.60 each on average. These counts move charge from anions to cations, so they compare only between sites with like neighbours, and to about 0.03 electron. In our tests such counts followed large changes of a gradient, but not always those of about 10%.", "At Ag1, Ag2 and Ge, a coarser mesh of k-points may change the gradient by up to a quarter, or by 0.04 × 10²¹ V/m² where it is small.", "Where the asymmetry is near 1, Vzz's sign and axis say little."]}, "run_times": {"this_property": ["r²SCAN single point with electric field gradients (13 atoms, 1,440 k-points): 8 s on 16 vCPUs (AMD EPYC).", "r²SCAN single point with electric field gradients (13 atoms, 648 k-points): 30 s on 4 vCPUs (Intel Xeon).", "r²SCAN single point (13 atoms, 648 k-points): 50 s on 4 vCPUs (Intel Xeon).", "Together these used 7.5 vCPU-minutes."]}}